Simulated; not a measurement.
{"formula": "KRhZnH6", "space_group": "P312", "property": "effective masses", "method": {"name": "r²SCAN without spin–orbit coupling or phonons, as the bare bands' conductivity masses, averaged over each edge's carriers at 300 K", "program": "The DFT code and BoltzTraP2 26.3.1", "known_error": "We have no test on the edges of a gap that may lie between d levels, whose masses depend strongly on the functional."}, "notes": ["A carrier's mass is the harmonic mean over directions.", "The distance to the next band is the least at one k-point, among the states within 0.1 eV of the edge.", "Coordinates of k are in the reciprocal axes of the conventional cell.", "The remaining notes are on the crystal's structure and ground state.", "The gap in r²SCAN is typically 20 to 30% too narrow, by our tests."], "structure": {"cell": {"a": 4.61, "c": 5.749}, "sites": [["K", "1a", 0, 0, 0], ["Rh", "1d", "1/3", "2/3", 0.5], ["Zn", "1f", "2/3", "1/3", 0.5], ["H", "6l", 0.0397, 0.3839, 0.3293]], "relaxed_in": "r²SCAN", "starting_structure": "a calculated one from the Alexandria database"}, "values": {"electron_mass_mₑ": 0.84, "electron_masses_by_direction_mₑ": {"in the ab plane": 0.73, "along c": 1.2}, "electron_density_of_states_mass_mₑ": 1.3, "effective_density_of_conduction_states_at_300_K_per_cm3": 3.9e+19, "conduction_bottom_at": "near k = (0.33, 0.33, 0.42)", "distance_to_the_next_conduction_band_eV": 1.94, "hole_mass_mₑ": 0.98, "hole_masses_by_direction_mₑ": {"in the ab plane": 0.72, "along c": 3.7}, "hole_density_of_states_mass_mₑ": 1.7, "effective_density_of_valence_states_at_300_K_per_cm3": 5.7e+19, "valence_top_at": "near k = (0, 0, 0.33)", "distance_to_the_next_valence_band_eV": 0.0}, "ground_state": {"method": "r²SCAN", "program": "dft", "energy_above_hull_meV_per_atom": 12, "magnetic_order": "none"}, "run_times": {"this_property": ["r²SCAN single point with band energies, 3 runs (9 atoms, 81 k-points): from 9 s (bands at 246 k-points) to 15 s (bands at 218 k-points) on 4 vCPUs (Intel Xeon), summing to 37 s.", "r²SCAN single point with band energies, 2 runs (9 atoms, 81 k-points, bands at 320 k-points): 12 to 15 s each on 16 vCPUs (Intel Xeon).", "BoltzTraP2, band interpolation and Boltzmann transport (9 atoms, 3 bands, 493 irreducible k-points): 8 s on 4 vCPUs (AMD EPYC).", "Together these used 10 vCPU-minutes."]}}